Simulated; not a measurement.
{"fragment": "CH3N(CH2)CH2CH(CH3)O", "formula": "C5H11NO", "face": "θ-CuAl₂(101)", "about": "Part of a network of reactions for the thermal atomic layer deposition of CuAl2 on itself. The slab was cut from the crystal at rev-vdW-DF2's lattice (a = 6.044, c = 4.870 Å), and is 6.3 Å thick, with its lowest 42% of atoms held and Al and Cu outermost. In rev-vdW-DF2 its surface energy is 20% above that of the lowest face that was tried, (001), at chemical potentials midway between those of the film's equilibria with its two neighbouring solids. In rev-vdW-DF2's tests of this slab with Cl, CO and an adatom, a finer k-mesh than the energies' moved an energy of adsorption by up to 0.03 eV (2.5%), a wider cell (where the site was the same) by 0.01 eV (1.1%), and more held layers by 0.11 eV (10.4%), where the percentages are of those energies' mean size. By rev-vdW-DF2's static energies this ending would take up more Al even at the film's Al-poor limit, so a lone fragment here binds to a face that would probably be partly covered. The film is taken to be this form of the crystal, though it may grow in another, or be amorphous.", "method": "Plane-wave PAW DFT. rev-vdW-DF2 made the structures and vibrations, from starts that learned potentials proposed, and r²SCAN+rVV10, optB88-vdW and RPBE are single points on those structures. optB88-vdW is close kin to rev-vdW-DF2, so their agreement shows little, and RPBE has no dispersion, so it binds large fragments too weakly. A star marks what is adsorbed. Each fragment is alone in its cell on a clean face, where a film that grows is crowded and rough. Energies are electronic, with no zero-point energy unless they say so. The slab is Al48Cu24, with its lowest 30 atoms held, in a cell of 1.41 nm² by 25 Å, with a dipole correction. Its k-mesh is 2×2 shifted for structures and 3×3 shifted for energies, which are extrapolated from a Gaussian smearing of 0.2 eV. Each energy had a search for lower electronic states. rev-vdW-DF2's also tested for a magnet, and the other methods have spin only where it found one. Free molecules and solids were relaxed in rev-vdW-DF2 too, in cells and meshes of their own, and each method has one cutoff for them and the slab. Atoms count as bonded within 1.22 times the sum of their covalent radii plus 0.1 Å, and hollows of different stacking aren't told apart. Wavenumbers are with the slab held still, so by the reduced mass the stretch of a bond to one of its atoms is too low, by up to about half where that atom is much the lighter.", "search": "The learned potential PET-MAD relaxed 112 starts, which were made by docking it at random sites. It then tried 96 changes to the lowest. Another learned potential relaxed 144 more starts. DFT relaxed 5 of the proposed structures.", "known_errors": ["Against 9 binding energies of H, O and small molecules on Ru, Rh and Ir, derived from measurements, the mean absolute error was 0.33 eV (29% of the mean size) in rev-vdW-DF2, 0.49 (43%) in r²SCAN+rVV10, 0.33 (29%) in optB88-vdW and 0.29 (25%) in RPBE. In rev-vdW-DF2, all of them were too strong. RPBE's error is mostly that of NH₃ and two alkanes, which it binds too weakly or not at all. In rev-vdW-DF2, 7 differences between them of over 0.2 eV (0.61 on average) were 25% off, and 100% had the right sign. So rev-vdW-DF2 missed our pass mark (0.2 eV and 25%, with differences under 50% off and 85% right in sign). Trends between faces are barely tested. No measured case had a halogen, a precursor or a large ligand, or was on Mo or a compound.", "A random 75 early fragments were searched again, about three times as hard and from another seed. In rev-vdW-DF2 that found a state over 0.1 eV lower (3% of a mean formation energy) in 6 of them, by at most 0.8 eV. The larger ones among them had had about 50 to 65 starts on PET-MAD, where later ones have 112."], "first_starts_that_became_something_else_on_PET-MAD": {"cyclo[CH(CH3)CH2N(CH3)CH2O]*": 7, "CH3N(CH2)CH2C(CH3)O* + H*": 2, "CH3N(CH)CH2CH(CH3)OH*": 2, "CH3N(CH3)CH2C(CH3)O*": 1}, "formation_energy_eV": {"reaction": "5 CH4(g) + NH3(g) + H2O(g) → CH3N(CH2)CH2CH(CH3)O* + 7 H2(g)", "rev-vdW-DF2": 3.16, "r²SCAN+rVV10": 3.64, "optB88-vdW": 2.91, "RPBE": 5.6, "range": "2.69 eV, 70% of their mean size (0.73 eV without RPBE)", "signs": "agree"}, "in_rev-vdW-DF2": {"bonded": "C to 1 Al; N to 1 Al; O to 2 Al", "bonds_to_the_slab_Å": {"C1–Al(s)": [2.05], "N4–Al(s)": [2.17], "O18–Al(s)": [1.86, 1.96]}, "own_bonds_Å": {"C1–N4": 1.51, "N4–C5": 1.48, "N4–C9": 1.49, "C9–C12": 1.53, "C12–C14": 1.52, "C12–O18": 1.45}, "bader_charge_e": -1.69, "bader_charges_e": {"C1": -0.34, "N4": -1.09, "C5": 0.29, "C9": 0.28, "C12": 0.46, "C14": 0.01, "O18": -1.44}, "work_function_eV": {"clean": 4.6, "with_it": 3.57}, "largest_move_of_a_slab_atom_Å": 0.8, "poses_and_their_eV_above_it_on_the_structures_mesh": [["C to 1 Al; N to 1 Al; O to 2 Al", 0.0], ["C to 1 Al; N to 1 Al; O to 1 Al and 1 Cu", 0.05], ["C to 1 Al; N to 1 Cu; O to 2 Al", 0.09], ["C to 1 Al; N to 1 Cu; O to 1 Al", 0.12], ["C to 1 Al and 1 Cu; N to 1 Al; O to 2 Al", 0.12]], "structure_Å": "C1 0.00 0.00 1.89; H2 0.36 0.73 2.63; H3 0.48 -0.96 2.12; N4 -1.50 -0.18 2.04; C5 -1.79 -1.44 2.76; H6 -1.31 -2.27 2.23; H7 -2.87 -1.63 2.78; H8 -1.39 -1.39 3.79; C9 -2.11 0.97 2.74; H10 -1.72 1.89 2.27; H11 -1.81 0.97 3.81; C12 -3.63 0.96 2.60; H13 -4.07 0.13 3.19; C14 -4.25 2.27 3.05; H15 -5.34 2.25 2.93; H16 -3.85 3.11 2.45; H17 -4.02 2.46 4.11; O18 -3.90 0.68 1.21; Al(s) 0.37 0.58 -0.04; Al(s) -2.42 0.04 0.08; Al(s) -5.28 0.96 -0.02"}, "notes_on_the_results": {"doubts": ["It moves an atom of the slab by 0.8 Å, so it doesn't simply lie on the face as that was cut."]}, "run_times": ["a search for a fragment's poses with the learned potential PET-MAD (90 atoms): 804 s on 16 vCPUs (AMD EPYC).", "relaxations with a learned potential, and not DFT (90 atoms): 34 s on one shared H100.", "rev-vdW-DF2 relaxation of a slab, 6 runs (72 to 90 atoms): 53 to 146 s each on 16 vCPUs (AMD EPYC, Intel Xeon).", "rev-vdW-DF2 single point on a slab, with a search for lower electronic states, 4 runs (72 to 90 atoms): 18 to 366 s each on 16 vCPUs (AMD EPYC, Intel Xeon).", "r²SCAN+rVV10 single point on a slab, with a search for lower electronic states, 2 runs (72 to 90 atoms): 162 to 322 s each on 16 vCPUs (AMD EPYC, Intel Xeon).", "optB88-vdW single point on a slab, with a search for lower electronic states, 2 runs (72 to 90 atoms): 32 to 56 s each on 16 vCPUs (AMD EPYC, Intel Xeon).", "RPBE single point on a slab, with a search for lower electronic states, 2 runs (72 to 90 atoms): 27 to 35 s each on 16 vCPUs (AMD EPYC).", "rev-vdW-DF2 force constants of an adsorbate by finite differences in the DFT code, 3 runs (90 atoms): 418 to 668 s each on 16 vCPUs (AMD EPYC)."]}